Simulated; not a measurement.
{"formula": "RuAsP", "space_group": "Pmn2_1", "property": "doping limits", "method": {"name": "r²SCAN supercells of the charged native defects, at one k-point, corrected for their size, and set against HSE06's band edges", "program": "VASP 6.6.1, with our DFT code for the band edges and the permittivity, and pydefect 0.10.1 for the correction", "known_error": "Where two crystals' limits differed by 0.75 eV or more, the one with the lower value had reached the higher measured carrier density in 26 of 26 p-type pairs, mostly against three oxides, and 36 of 47 n-type ones, and in wide gaps the limits can be too hopeful by 0.7 eV or more."}, "notes": ["A limit is the Fermi level at which the first of these native defects costs nothing, and says nothing of whether a dopant dissolves or is shallow."], "caution": "The crystal's structure or ground state is in some doubt; see the notes after the results.", "values": {"host_band_gap_eV": 1.0, "p_type_limit_above_valence_band_eV": -0.41, "n_type_limit_below_conduction_band_eV": -0.61, "growth_for_these_limits": "the best for each doping"}, "structure": {"cell": {"a": 2.946, "b": 6.063, "c": 5.273}, "sites": [["Ru", "2a", 0, 0.236, 0], ["As", "2a", 0, 0.6229, 0.1542], ["P", "2a", 0, 0.8838, 0.8204]], "relaxed_in": "r²SCAN", "starting_structure": "a calculated one from the Open Quantum Materials Database"}, "ground_state": {"method": "r²SCAN", "program": "our DFT code", "energy_above_hull_meV_per_atom": 6, "magnetic_order": "none"}, "notes_on_the_results": {"notes": ["The limits are from vacancies of Ru, As and P; the vacancy of a whole AsP group; interstitial Ru, As and P; the antisites Ru on As, Ru on P, As on Ru, As on P, P on Ru and P on As. Net charges are in brackets, with any spin. The elements' usual charges are no guide here, so each is taken with its electrons paired at growing charges of both signs, up to one that is too great for it, and beyond 4 only as far as its ions' full charges lead. Unpaired electrons are tried where one of those states has a level for them. A listed state needn't be the defect's stable one anywhere in the gap, and at a high charge may include carriers that the host traps beside it. A defect that rebuilds its bonds in a way that wasn't calculated may cost less, which would make a limit too hopeful. No group was calculated as an interstitial. The supercell has 48 atoms, and its images lie 10.0 Å apart. There, at one mean-value k-point, away from Γ, VASP relaxed 196 defect structures with PBEsol, and then, with r²SCAN, each defect's best at each charge that it held. A relaxation stops, often at its first step in the second functional, once it is predicted to gain under 4 meV more in the first or 8 meV in the second, and that gain is counted. One that runs out of steps may have up to 50 meV left. The size correction (after Kumagai and Oba) uses a static permittivity of 28 to 34 by axis.", "Aligned by the mean electrostatic potential, HSE06's valence-band top lies 0.41 eV below r²SCAN's, and its conduction-band bottom 0.10 eV above r²SCAN's, whose gap is 0.49 eV with the supercell's settings. The chemical potentials are bounded by the crystal's competing phases, calculated in our DFT code with r²SCAN at 0 K. Any lower form of its own formula is ignored. These energies put the crystal 6 meV per atom above its competing phases of other formulas, which is within the functional's error, so it is taken as level with them, which narrows the chemical potentials' range or fixes them.", "p-type limit: −0.41 eV, counted from the valence-band top into the gap, and so inside the band. Only with the Fermi level there would interstitial Ru (4+) and interstitial As (5+) cost nothing. This is with chemical potentials, counted from the elements at 0 K, of −0.48 eV for Ru, −0.44 eV for As and −0.79 eV for P, in equilibrium with solid RuAs₂ from the Materials Project and solid RuP₂ from the Materials Project.", "In that growth, with the Fermi level at the valence-band top, the formation energies, in the order in which the donors would pin it, are 1.63 eV for interstitial Ru (4+), 2.04 eV for interstitial As (5+), 1.32 eV for interstitial Ru (3+, spin 1/2), 2.47 eV for interstitial P (4+, spin 1/2), 1.25 eV for interstitial Ru (2+), 2.92 eV for interstitial As (4+, spin 1/2), 3.38 eV for As on Ru (4+, spin 1/2), 2.91 eV for interstitial P (3+), 4.10 eV for P on Ru (4+, spin 1/2), 3.13 eV for Ru on P (3+), 3.25 eV for As on Ru (3+, spin 1), 4.44 eV for Ru on As (4+, spin 3/2), 3.36 eV for interstitial As (3+), 3.94 eV for Ru on As (3+), 4.18 eV for P on Ru (3+), 4.32 eV for the P vacancy (3+), 3.18 eV for Ru on P (2+, spin 1/2), 3.54 eV for Ru on As (2+, spin 1/2), 3.83 eV for interstitial P (2+, spin 1/2), 3.83 eV for As on Ru (2+, spin 3/2), 3.99 eV for the P vacancy (2+, spin 1/2), 4.02 eV for P on Ru (2+, spin 1/2), 4.12 eV for the Ru vacancy (2+), 4.26 eV for interstitial As (2+, spin 1/2), 2.38 eV for interstitial Ru (+, spin 1/2), 3.29 eV for the As vacancy (+), 3.31 eV for Ru on As (+), 3.58 eV for Ru on P (+, spin 1), 3.83 eV for P on Ru (+), 3.96 eV for As on Ru (+), 4.01 eV for the Ru vacancy (+, spin 1/2), 4.02 eV for the P vacancy (+), 4.51 eV for interstitial P (+) and 5.58 eV for interstitial As (+). Where a defect costs more at a greater charge, by these energies it never takes that charge with the Fermi level in the gap. Interstitial Ru (4+) has 3 P at 2.20 to 2.28 Å, 2 As at 2.40 Å and 1 Ru at 2.61 Å.", "n-type limit: −0.61 eV, counted from the conduction-band bottom into the gap, and so inside the band. Only with the Fermi level there would As on P (−, spin 1/2) cost nothing. This is with chemical potentials, counted from the elements at 0 K, of −1.35 eV for Ru, 0.00 eV for As and −0.36 eV for P, in equilibrium with elemental As, solid RuAs₂ from the Materials Project and solid RuP₂ from the Materials Project.", "In that growth, with the Fermi level at the conduction-band bottom, the formation energies, in the order in which the acceptors would pin it, are 0.61 eV for As on P (−, spin 1/2), 1.26 eV for As on P (2−), 3.29 eV for the P vacancy (3−), 5.81 eV for the AsP vacancy (5−, spin 1/2), 3.50 eV for the As vacancy (3−), 5.16 eV for the AsP vacancy (4−), 2.78 eV for the Ru vacancy (2−), 3.13 eV for the As vacancy (2−, spin 1/2), 3.16 eV for the P vacancy (2−, spin 1/2), 4.77 eV for As on Ru (3−), 4.88 eV for P on Ru (3−), 4.92 eV for Ru on As (3−), 5.05 eV for the AsP vacancy (3−, spin 1/2), 7.70 eV for interstitial P (4−, spin 1/2), 7.77 eV for interstitial Ru (4−), 5.87 eV for Ru on P (3−), 4.24 eV for P on Ru (2−, spin 1/2), 4.42 eV for As on Ru (2−, spin 1/2), 4.54 eV for Ru on As (2−, spin 1/2), 6.97 eV for interstitial Ru (3−, spin 1/2), 7.10 eV for interstitial P (3−), 5.10 eV for the AsP vacancy (2−), 5.20 eV for Ru on P (2−, spin 1/2), 2.78 eV for the Ru vacancy (−, spin 1/2), 2.86 eV for the As vacancy (−), 6.16 eV for interstitial Ru (2−), 3.21 eV for the P vacancy (−), 3.66 eV for P on Ru (−), 3.94 eV for As on Ru (−), 4.52 eV for Ru on As (−, spin 1), 4.98 eV for Ru on P (−, spin 1), 5.76 eV for interstitial Ru (−, spin 1/2), 5.85 eV for the AsP vacancy (−, spin 1/2), 6.17 eV for interstitial As (−) and 6.31 eV for interstitial P (−). Where a defect costs more at a greater charge, by these energies it never takes that charge with the Fermi level in the gap. As on P (−, spin 1/2) has 3 Ru at 2.42 to 2.45 Å and 1 As at 2.42 Å, where P had 3 Ru at 2.35 Å and 1 As at 2.37 Å.", "The Ru vacancy (4+), the Ru vacancy (3+), the As vacancy (3+), the As vacancy (2+), the AsP vacancy (2+), the AsP vacancy (+), Ru on P (5+), Ru on P (4+), As on P (2+), As on P (+), P on As (2+) and P on As (+) are left out, since each doesn't hold that charge here, and takes electrons from the valence band or from distant atoms. The Ru vacancy (4−), the Ru vacancy (3−), the As vacancy (5−), the As vacancy (4−), interstitial As (3−), interstitial As (2−), interstitial P (2−), As on P (4−), As on P (3−), P on Ru (5−), P on Ru (4−), P on As (2−) and P on As (−) are left out, since each doesn't hold that charge here, and gives electrons to the conduction band or to distant atoms. Whether a defect holds a charge was tested only in PBEsol or r²SCAN, so a state that is left out might be held with the Fermi level between r²SCAN's band edge and HSE06's. Both limits lie beyond r²SCAN's own band edges, so such a state could pin the Fermi level sooner. A hole or an electron in a wide orbital that is made of a band's own states is taken to move with that band's edge from r²SCAN to HSE06. The formation energies above include that change, which is 0.82 eV for the Ru vacancy (2+), 0.41 eV for the Ru vacancy (+, spin 1/2), 0.82 eV for the As vacancy (+), 0.82 eV for the P vacancy (+), 1.64 eV for the P vacancy (3+), 1.23 eV for the P vacancy (2+, spin 1/2), 0.82 eV for interstitial Ru (4+), 0.41 eV for interstitial Ru (3+, spin 1/2), 0.10 eV for interstitial Ru (+, spin 1/2), 0.20 eV for interstitial As (+), 0.10 eV for interstitial As (2+, spin 1/2), 0.82 eV for Ru on As (3+), 0.41 eV for Ru on As (2+, spin 1/2), 1.23 eV for Ru on As (4+, spin 3/2), 0.41 eV for As on Ru (4+, spin 1/2), 0.82 eV for P on Ru (3+), 0.41 eV for P on Ru (2+, spin 1/2), 0.82 eV for P on Ru (4+, spin 1/2), 0.41 eV for the AsP vacancy (−, spin 1/2), 0.10 eV for the AsP vacancy (5−, spin 1/2), 0.20 eV for interstitial Ru (2−), 0.40 eV for interstitial Ru (4−), 0.10 eV for interstitial Ru (−, spin 1/2), 0.20 eV for interstitial Ru (3−, spin 1/2), 0.40 eV for interstitial P (−), 0.20 eV for interstitial P (3−), 0.20 eV for interstitial P (4−, spin 1/2), 0.20 eV for As on Ru (−), 0.20 eV for As on Ru (3−), 0.20 eV for As on Ru (2−, spin 1/2), 0.20 eV for As on P (2−), 0.10 eV for As on P (−, spin 1/2), 0.20 eV for P on Ru (−), 0.40 eV for P on Ru (3−) and 0.30 eV for P on Ru (2−, spin 1/2).", "The remaining notes are on the crystal's structure and ground state.", "In r²SCAN, a gap as narrow as this crystal's is often half the real one, or less."]}, "run_times": {"this_property": ["Our DFT code, r²SCAN single point (6 atoms, 108 k-points): 7 s on 4 vCPUs (Intel Xeon).", "Our DFT code, HSE06 single point with band energies (6 atoms, 225 k-points, bands at 7 k-points): 1.9 min on 16 vCPUs (Intel Xeon).", "Our DFT code, r²SCAN single point with band energies (6 atoms, 250 k-points, bands at 4 k-points): 13 s on 4 vCPUs (Intel Xeon).", "Our DFT code, r²SCAN DFPT Γ-point phonons, permittivity and Born charges with their ground state (6 atoms, 240 k-points, further k-points of its own for the field's response): 24 s on 16 vCPUs (AMD EPYC).", "pydefect, finite-size charge corrections, 284 runs: 1 to 3 s each on 4 vCPUs, summing to 10 min.", "Its runs, timed or not, include those on the perfect crystal, and any on an element, but not those behind its hull of competing phases."]}}